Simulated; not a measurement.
{"formula": "ZrCuAgZn", "space_group": "F-43m", "property": "orbital make-up of the electronic states", "method": {"name": "r²SCAN, with Löwdin's projections of the states", "program": "our DFT code", "known_error": "In our tests on 61 crystals, our DFT code and VASP agreed within 0.05 eV on a centre and 1 point on a share nine times in ten, but another choice of orbitals often changes a share by 10 to 60% of itself, and typically moves a centre by 0.1 eV, or by 0.3 for an early metal's d and 0.7 for a metal's p."}, "notes": ["Our DFT code projects the states on free atoms' orbitals, made orthogonal by Löwdin's method, and our own script averages over energy, so counts and shares are approximate.", "A shell's centre is the mean energy of the middle 80% of its filled states, over all its element's atoms, and its marks are the means around their 10% and 90% points. Its count includes its share of the bonds, so a formally empty shell has one too.", "In our tests against measurement (in arXiv:1505.05245 and arXiv:2007.11150), r²SCAN put the d states of Zn and Cd 1.6 to 3.2 eV too high.", "Energies are from the Fermi level, and states are counted down to −12 eV, or −17 for Zr 4d and Zn 3d. A shell may have gaps between its marks, so its centre is a mean and needn't be a level. Weight in a distant band can pull a mark far out, and the centre too.", "Densities of states are of both spins, and are converged to about 5%, except beside narrow peaks and in dips. Those at the Fermi level are averaged over about 0.1 eV, so beside a steep edge they take in its tail.", "The rest of the states lies in shells that aren't named, such as most elements' outer s, or in no orbital, as between the atoms. Most metals' empty p shells aren't projected on, so their neighbours' counts and shares take in part of that weight."], "values": {"filled_shells": {"Zr 4d": {"electrons_per_atom": 3.7, "centre_eV": -2.02, "lower_mark_eV": -5.7, "upper_mark_eV": -0.3}, "Cu 3d": {"electrons_per_atom": 9.7, "centre_eV": -3.04, "lower_mark_eV": -4.1, "upper_mark_eV": -2.4}, "Ag 4d": {"electrons_per_atom": 9.8, "centre_eV": -5.11, "lower_mark_eV": -6.0, "upper_mark_eV": -3.6}, "Zn 3d": {"electrons_per_atom": 9.9, "centre_eV": -7.55, "lower_mark_eV": -7.6, "upper_mark_eV": -7.2}}, "states_at_the_fermi_level_per_eV_per_atom": 0.37, "mean_states_per_eV_per_atom_in_ranges_from_the_fermi_level": {"−1.5 to 0 eV": 0.54, "−0.3 to 0 eV": 0.41, "0 to 0.3 eV": 0.27, "0 to 1.5 eV": 0.36}, "shares_at_the_fermi_level_percent": {"Zr 4d": 67, "Ag 4d": 7, "Cu 3d": 5, "Zn 3d": 1, "the rest": 21}, "states_at_the_fermi_level_per_eV_per_atom_of_its_element": {"Zr 4d": 0.98, "Cu 3d": 0.076, "Ag 4d": 0.097, "Zn 3d": 0.014}}, "structure": {"cell": {"a": 6.339}, "sites": [["Zr", "4a", 0, 0, 0], ["Cu", "4c", 0.25, 0.25, 0.25], ["Ag", "4b", 0.5, 0.5, 0.5], ["Zn", "4d", 0.75, 0.75, 0.75]], "relaxed_in": "r²SCAN", "starting_structure": "a calculated one from the Alexandria database"}, "ground_state": {"method": "r²SCAN", "program": "our DFT code", "energy_above_hull_meV_per_atom": 68, "magnetic_order": "none"}, "notes_on_the_results": {"notes": ["Within 1.5 eV of the Fermi level the density of states, per eV and atom and averaged over about 0.1 eV, is highest (1.02) at −0.65 eV. It stays above half of that from −0.88 to −0.43 eV. Within 1.5 eV of the Fermi level it is lowest (0.21) at +0.35 eV."]}, "run_times": {"this_property": ["Our DFT code, r²SCAN single point with density of states (4 atoms, 10×10×10 k-mesh, 18×18×18 k-mesh for the density of states): 22 s on 4 vCPUs (AMD EPYC)."]}}